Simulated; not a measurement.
{"material": "amorphous Ge₅₀Se₃₈Te₁₂", "nominal_atomic_percent": {"Ge": 50.0, "Se": 38.0, "Te": 12.0}, "how_its_cells_were_made": "A learned potential (a NEP) cooled 6 melts of about 100 atoms (starting temperature 1200 K) at 0.7 K/ps, under 0.3 GPa, and another, PET-MAD, annealed them. VASP, in r²SCAN+rVV10 without spin, then relaxed each glass's atoms and volume at 0 K. The melts were cooled under a load, which was chosen to bring six trial glasses near their measured densities. So fast a quench leaves more disorder than a real glass has, and the composition may really crystallise or unmix.", "cell": "Number 5 of 6. One cell's values scatter about the glass's.", "atoms_in_the_cell": {"Ge": 50, "Se": 38, "Te": 12}, "structure": {"method": "A learned potential's quench, last relaxed in r²SCAN+rVV10 by our DFT code.", "cubic_cell_side_angstrom": 14.003, "positions_angstrom": {"Ge": [[7.75, 13.7, 0.3], [2.89, 8.21, 1.53], [0.69, 1.93, 7.01], [11.2, 4.4, 13.58], [4.81, 13.48, 8.23], [0.02, 5.92, 2.36], [2.29, 13.15, 4.07], [11.85, 2.37, 5.16], [1.42, 4.19, 7.89], [9.24, 0.73, 4.33], [4.63, 8.22, 5.84], [7.47, 6.87, 7.93], [10.44, 9.37, 3.95], [8.71, 4.12, 3.26], [10.44, 11.09, 5.76], [12.49, 5.2, 9.81], [5.52, 4.61, 7.34], [2.42, 0.08, 7.35], [0.59, 11.22, 12.81], [5.48, 5.15, 9.81], [0.76, 6.5, 6.94], [3.04, 12.25, 11.41], [3.3, 5.47, 11.0], [13.89, 1.42, 13.1], [4.07, 5.84, 1.31], [13.81, 13.34, 11.68], [6.61, 5.03, 1.83], [11.12, 7.98, 7.78], [10.93, 6.89, 4.72], [12.09, 13.32, 7.36], [6.95, 0.78, 7.71], [6.11, 10.65, 9.34], [6.6, 7.81, 13.95], [9.78, 3.82, 6.95], [5.73, 13.27, 3.96], [2.56, 5.49, 4.92], [7.36, 3.01, 6.73], [5.31, 13.54, 0.22], [12.4, 10.4, 10.64], [9.0, 8.29, 2.23], [9.62, 12.89, 7.97], [13.71, 11.5, 8.03], [0.95, 9.14, 11.29], [0.4, 5.89, 12.91], [4.37, 8.8, 9.76], [11.9, 8.61, 0.46], [5.77, 2.89, 13.06], [3.27, 10.75, 1.5], [10.4, 0.78, 13.32], [8.65, 10.59, 8.78]], "Se": [[6.61, 7.25, 10.28], [12.19, 9.97, 2.53], [13.33, 7.36, 8.92], [3.73, 0.71, 5.32], [7.04, 2.51, 4.39], [0.35, 2.08, 4.66], [4.28, 0.84, 12.59], [12.18, 10.75, 13.14], [9.18, 12.86, 12.59], [2.39, 10.46, 9.72], [12.49, 9.87, 6.51], [3.6, 3.2, 7.72], [11.79, 12.79, 10.46], [8.64, 0.62, 9.39], [5.06, 5.74, 5.19], [7.99, 13.16, 6.18], [4.12, 11.24, 3.72], [7.49, 5.55, 13.62], [13.54, 4.16, 0.58], [10.26, 9.18, 10.0], [12.01, 6.28, 12.03], [3.4, 7.52, 7.95], [5.05, 11.18, 13.95], [1.16, 4.38, 10.35], [10.74, 2.7, 2.87], [12.6, 1.52, 8.13], [0.55, 7.9, 0.65], [6.75, 7.54, 2.6], [6.39, 3.15, 10.65], [3.36, 7.76, 11.78], [8.34, 9.06, 6.95], [2.39, 4.57, 2.62], [1.61, 12.03, 6.37], [5.45, 12.66, 10.53], [4.64, 0.61, 2.18], [8.45, 1.98, 0.15], [5.21, 11.3, 7.22], [8.91, 5.59, 5.34]], "Te": [[3.29, 4.22, 13.29], [1.12, 12.23, 1.17], [12.3, 0.25, 0.98], [9.53, 5.47, 9.1], [12.85, 5.2, 5.37], [11.83, 13.27, 4.71], [8.95, 9.36, 13.91], [2.27, 8.13, 4.2], [10.64, 6.22, 2.1], [8.36, 12.69, 2.63], [1.73, 0.24, 10.1], [11.67, 2.34, 11.64]]}}, "density": {"method": "The volume that VASP's r²SCAN+rVV10 gave after the learned potential's quench.", "known_error": "It was about 4% under the measured density in 32 chalcogenide glasses and films.", "g_per_cm3": 4.94}, "thermal_conductivity": {"method": "Calculated by the harmonic theory of Allen and Feldman, in r²SCAN+rVV10 without spin, by our plane-wave PAW DFT code. That relaxed the cell's atoms again at its volume, to 0.003 eV/Å, and found its force constants by perturbation theory, at 300 eV and Γ. They were interpolated to 4×4×4 wavevectors. The long-ranged forces of the Born charges are left out in this cell, and the levels there are smeared by 0.05 eV. A mode's diffusivity sums its couplings to the others by the heat flux, and we gave that sum's delta function a Gaussian's standard deviation of 0.4 meV, which is four spacings of the lower half of the modes. The modes have Bose–Einstein statistics, and the structure is frozen at every temperature. Anharmonicity, the long free paths of sound waves, any electrons' heat and a film's interfaces are left out.", "known_error": "It usually reads low, and it failed its check on changes. For about 35 chalcogenide glasses and films at room temperature, it gave a median of about 0.75 of the measured value, and 0.6 to 1.15 for eight in ten. Most bulk selenides read about 0.7, as did Ge₂Sb₂Te₅, the best-measured film, while one laboratory's films and two Te-rich glasses mostly read high. It followed the changes among bulk Ge–Ga–Se glasses, but among like tellurides it did worse than assuming none. Other temperatures are unchecked, and many such glasses soften or crystallise below 600 K.", "at_300_k_w_per_m_k": 0.194, "along_x_y_and_z_at_300_k_w_per_m_k": [0.212, 0.193, 0.178], "by_temperature_w_per_m_k": {"100 K": 0.173, "150 K": 0.185, "200 K": 0.19, "250 K": 0.193, "300 K": 0.194, "400 K": 0.196, "500 K": 0.196, "600 K": 0.197}, "notes_on_the_results": {"cautions": ["Its response to a field was very uneven, or off by over 10% by the program's estimate, so it was run again without the field."]}}, "run_times": ["r²SCAN+rVV10 relaxation, perturbation theory with a field and Allen–Feldman sums in our DFT code (100 atoms): 1,255 s on 16 vCPUs (AMD EPYC).", "r²SCAN+rVV10 relaxation, perturbation theory and Allen–Feldman sums in our DFT code (100 atoms): 867 s on 16 vCPUs (AMD EPYC)."]}